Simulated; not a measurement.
{"formula": "Ti6SnSb", "space_group": "Pm-3", "property": "electric field gradients and quadrupole couplings", "method": {"name": "r²SCAN", "program": "dft", "known_error": "In our tests on 74 crystals, none a known magnet or with a U, 83 quadrupole couplings lay typically 10% from the measured ones, but small ones can be far off, and in four salts with nearly degenerate d orbitals Fe's Mössbauer splittings were mostly 1.6 to 3 times too large."}, "notes": ["The gradients are for atoms at rest. Vzz is the tensor's principal value of largest size. A coupling is the size of eQVzz/h, for the isotope's tabulated quadrupole moment Q (Stone, IAEA, INDC(NDS)-0833, 2021).", "Spin–orbit coupling is left out, which can move the gradients at and beside Sn and Sb. In our tests it moved some heavy elements' by next to nothing, and Bi's in Bi₂Se₃ by over half.", "The gradients are those of the magnetic state, whose order, uneven filling of the orbitals or slight distortion can give a site a gradient or an asymmetry that the structure's symmetry forbids. Where it makes a site's atoms differ, the largest is given. An NQR line leaves out the hyperfine field of that order, which would split it.", "The remaining notes are on the crystal's structure and ground state.", "r²SCAN can give a metal moments that are too large, or that the real one lacks, and can choose the wrong order."], "values": {"sites": {"Ti": {"Vzz_1e21_V_per_m2": 1.26, "asymmetry": 0.63, "Vzz_axis": "along ⟨100⟩", "isotope": "49Ti", "quadrupole_coupling_size_MHz": 7.52, "highest_NQR_line_MHz": 1.54}, "Sn": {"Vzz_1e21_V_per_m2": 0.0}, "Sb": {"Vzz_1e21_V_per_m2": 0.0}}}, "structure": {"cell": {"a": 5.25}, "sites": [["Ti", "6f", 0.2489, 0, 0.5], ["Sn", "1a", 0, 0, 0], ["Sb", "1b", 0.5, 0.5, 0.5]], "relaxed_in": "r²SCAN", "starting_structure": "a calculated one from the Open Quantum Materials Database"}, "ground_state": {"method": "r²SCAN", "program": "dft", "energy_above_hull_meV_per_atom": 4, "magnetic_order": "ferromagnetic"}, "run_times": {"this_property": ["r²SCAN single point with electric field gradients, 2 runs (8 atoms, spin-polarised): 38 s (1,372 k-points) and 61 s (2,662 k-points) on 16 vCPUs (AMD EPYC)."]}}